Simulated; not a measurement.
{"formula": "GeB4O7", "space_group": "Pmn2_1", "property": "Seebeck coefficient against doping and temperature", "of": {"carriers": "electrons"}, "method": {"name": "Boltzmann equation at a constant relaxation time, on r²SCAN's bands with spin–orbit coupling", "program": "The DFT code and BoltzTraP2 26.3.1", "known_error": "In our only tests with gaps over 1 eV in r²SCAN, on three oxides and TiCoSb, whose gaps reach 2.2 eV, it fell short of all 14 measured coefficients, typically by a third. Our checks add no k-points between the lines that a note describes, so a value can occasionally be off by several times what they show, above all where many bands cross near an edge, as in a supercell."}, "notes": ["Each mass is that of one parabolic band with as many electrons and the same conductivity or Seebeck coefficient.", "The values without an axis are for grains of all orientations side by side.", "While one sign of carrier conducts, the coefficient depends on how the relaxation time changes with energy, and not on its length. The second set of values has scattering in proportion to the density of states, which in doped crystals missed measurements by more, nearly always falling short, and sometimes had the wrong sign.", "The highest power factor is sought among the dopings of 10¹⁷ to 10²¹ per cm³ that give the coefficient the carriers' own sign, and leave the Fermi level within 0.5 eV of the gap.", "Doping only moves the Fermi level in the static crystal's bands, which is crude at 10²¹ per cm³. Phonon drag and polarons are left out, and whether the crystal can be so doped or so heated isn't calculated.", "The remaining notes are on the crystal's structure and ground state.", "The gap in r²SCAN is typically 20 to 30% too narrow, by our tests."], "structure": {"cell": {"a": 10.705, "b": 4.404, "c": 4.212}, "sites": [["Ge", "2a", 0, 0.1745, 0], ["B", "4b", 0.1227, 0.6724, 0.3801], ["B", "4b", 0.2496, 0.8264, 0.8468], ["O", "2a", 0, 0.7861, 0.2727], ["O", "4b", 0.135, 0.3509, 0.2941], ["O", "4b", 0.1413, 0.7128, 0.7086], ["O", "4b", 0.2215, 0.8655, 0.2027]], "relaxed_in": "r²SCAN", "starting_structure": "a calculated one from the Alexandria database"}, "values": {"net_doping_per_cm3": [1e+18, 1e+19, 1e+20, 1e+21], "seebeck_coefficient_microvolt_per_K": {"300 K": [-478, -283, -113, -23], "600 K": [-569, -372, -184, -51], "900 K": [-622, -424, -232, -79]}, "seebeck_coefficient_with_scattering_by_density_of_states_microvolt_per_K": {"300 K": [-431, -237, -77, 3], "600 K": [-516, -320, -135, -6], "900 K": [-565, -367, -176, -21]}, "seebeck_coefficient_by_axis_microvolt_per_K": {"a": {"300 K": [-482, -287, -117, -9], "600 K": [-572, -375, -187, -37], "900 K": [-621, -423, -229, -66]}, "b": {"300 K": [-477, -282, -112, -29], "600 K": [-568, -371, -184, -58], "900 K": [-624, -426, -234, -85]}, "c": {"300 K": [-477, -282, -111, -27], "600 K": [-567, -370, -182, -56], "900 K": [-621, -424, -232, -84]}}, "conductivity_over_relaxation_time_1e18_per_ohm_m_s": {"300 K": [0.031, 0.3, 2.9, 20], "600 K": [0.028, 0.28, 2.7, 19], "900 K": [0.026, 0.26, 2.5, 18]}, "conductivity_over_relaxation_time_by_axis_1e18_per_ohm_m_s": {"a": {"300 K": [0.027, 0.27, 2.6, 17], "600 K": [0.025, 0.25, 2.5, 16], "900 K": [0.023, 0.23, 2.2, 15]}, "b": {"300 K": [0.03, 0.3, 2.8, 20], "600 K": [0.028, 0.27, 2.6, 19], "900 K": [0.025, 0.25, 2.4, 18]}, "c": {"300 K": [0.035, 0.35, 3.3, 22], "600 K": [0.032, 0.32, 3.1, 22], "900 K": [0.029, 0.29, 2.8, 21]}}, "fermi_level_above_the_conduction_band_bottom_eV": {"300 K": [-0.08, -0.02, 0.08, 0.34], "600 K": [-0.21, -0.09, 0.05, 0.33], "900 K": [-0.38, -0.19, 0.0, 0.31]}, "conductivity_mass_in_electron_masses": {"300 K": [0.92, 0.93, 0.96, 1.4], "600 K": [0.99, 1.0, 1.0, 1.5], "900 K": [1.1, 1.1, 1.1, 1.6]}, "seebeck_mass_in_electron_masses": {"300 K": [0.89, 0.89, 0.9, 0.76], "600 K": [0.9, 0.9, 0.9, 0.86], "900 K": [0.9, 0.9, 0.9, 0.92]}, "highest_power_factor_over_relaxation_time_1e10_W_per_m_K2_s": {"300 K": 3.8, "600 K": 9.6, "900 K": 15}, "doping_at_that_power_factor_per_cm3": {"300 K": 7e+19, "600 K": 2e+20, "900 K": 3e+20}, "seebeck_coefficient_at_that_power_factor_microvolt_per_K": {"300 K": -137, "600 K": -148, "900 K": -159}, "gap_of_these_bands_eV": 4.73}, "ground_state": {"method": "r²SCAN", "program": "dft", "energy_above_hull_meV_per_atom": 33, "magnetic_order": "none"}, "notes_on_the_results": {"notes": ["The bands have a gap of 4.73 eV, against a gap of 4.74 eV without spin–orbit coupling.", "Within 0.3 eV of their bottom, the conduction bands have minima at Γ (one valley).", "The sums count the calculated bands' states within 1.2 eV of the band edges, with BoltzTraP2's limit on the Fermi function's argument (fd._FD_XMAX) set to 60. For the second set, our script finds the mean squared velocity at each energy in bins of 0.005 meV, on up to eight randomly shifted k-meshes.", "BoltzTraP2 interpolated the bands from 757 k-points that symmetry leaves distinct, and misses further points near the edges by about 1 meV. The crystal's lattice planes lie up to 10.7 Å apart, so each k-point near a band edge was put on a line of 16 across the zone, at right angles to those planes. As a check, the sums were repeated with lines of half as many, and with a Fourier series that is smoother from one line to the next, each time with other random shifts. That changes the given tables of Seebeck coefficients and conductivities by 4% or less, with a coefficient's size taken as at least 86 μV/K and at most 500."]}, "run_times": {"this_property": ["r²SCAN+SOC single point with band energies, 3 runs (24 atoms, 60 k-points): from 21 s (bands at 8 k-points) to 75 s (bands at 163 k-points) on 16 vCPUs (AMD EPYC), summing to 2.1 min.", "r²SCAN+SOC single point with band energies, 3 runs (24 atoms, 60 k-points): from 2.5 min (bands at 194 k-points) to 4.2 min (bands at 195 k-points) on 16 vCPUs (Intel Xeon), summing to 9.5 min.", "BoltzTraP2, band interpolation and Boltzmann transport, 3 runs (24 atoms, 16 bands): from 33 s (420 irreducible k-points) to 45 s (757 irreducible k-points) on 4 vCPUs (AMD EPYC), summing to 2.0 min.", "BoltzTraP2, band interpolation and search for valleys (24 atoms, 16 bands, 179 irreducible k-points): 3 s on 4 vCPUs (AMD EPYC).", "Together these used 3.2 vCPU-hours."]}}